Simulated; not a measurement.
{"subject": "A step of wet etching: the Sn–O bond of Sn(OH)₃–OSi(OH)₃, attacked in water by H₂O₂, keeping its O–O bond, with 3 further water molecules", "context": "The cluster is a free molecule that stands for one site of a silicate of Sn, with no lattice to hold it. A metal starts with at most four neighbours here, fewer than it has in many solids, and so may react far more easily than its film. Its levels include its uptake of water, which is taken to be fast, so they aren't like for like with a nonmetal's. It can take up only the case's own few waters, which it shares with any second metal, so it may still have too few. The etchant is met in peroxide baths. Clusters and etchants are crossed systematically, so this needn't be a workable etch, and one step's rate isn't a film's etch rate.", "cluster_smiles": "O[Si](O)(O)[O:2][Sn:1]([OH])([OH])[OH]", "etchant_smiles": "[OH:3]O", "numbered_atoms": "1 is the centre, 2 leaves it, and 3 or an atom like it attacks. Protons on N, O, S and halogens are free to move, so the names are of the starting forms.", "total_charge": 0, "method": {"search": "A learned potential (OrbMol-v2), with a correction for the solvent that we fitted to DFT, searched at random for the complexes, intermediates and saddles, with protons passing directly or by way of the other molecules. It kept only paths on which the named etchant breaks the named bond, though a water may bind the centre too, and which leave the cluster's other bonds whole. So an attack by another of the molecules, on another bond or on a capping group may be faster. It also left out structures with a further bridge to a metal, which can be much lower. Most of that search ran on a quicker network that we taught to copy the potential, which then refined the lowest. A second search tried more of the waters on each metal, and other ways of sharing them and their protons, at the minima and saddles of the likelier paths, and a third did so again at those that then seemed to decide the barrier. DFT converged those that seemed clearly lower, and ωB97M-V chose among them. B3LYP-D4 binds each of a metal's ligands about 10 kJ/mol more weakly than ωB97M-V. That, and its liking for H₃O⁺, were then allowed for in choosing those forms, the paths and the side wells. All structures are closed shells, so no path by way of radicals, or of the solid's own electrons and holes, was searched.", "structures_and_vibrations": "B3LYP-D4 in PySCF, in a C-PCM continuum of water with SMD's radii (but at least 2 Å for metals), then converged the lowest candidates, followed each saddle downhill to both its ends by relaxations in short steps, and gave the vibrations, by differences of its forces. Its basis is def2-SVP on H to F, and def2-TZVP on heavier atoms without the main groups' f functions, with diffuse functions on N, chalcogens and halogens. Every structure, vibration and energy here is from DFT or beyond. ", "energies": "Final energies are single points by PySCF, in the def2-TZVPD basis with density fitting, in SMD's continuum of water at 25 °C, with SMD18's radii for Br and I and at least 2 Å for each metal. Elements past Kr have def2's scalar-relativistic core potentials, and there is no other relativity, no spin–orbit coupling and no counterpoise correction. The second continuum is C-PCM, with 1.2 times the van der Waals radii (1.32 Å for H, and at least 2.4 Å for metals) and no surface tensions. The values in a vacuum are on the same structures. There most ions with two or more negative charges don't bind their last electrons, which only the basis holds in. CCSD(T) is a composite estimate of its basis limit in a vacuum, with ωB97M-V's solvation energy added: Hartree–Fock in quadruple zeta, MP2's correlation extrapolated from triple and quadruple zeta (both by PySCF), and Psi4's DLPNO-CCSD(T) less its local MP2 in triple zeta, with its normal cut-offs, but for a tight one on pairs and looser ones on triples. The bases are jun-cc-pV(n+d)Z for H, B to F and Al to Cl, cc-pwCVnZ for the d block, and aug-cc-pwCVnZ less its highest diffuse shell for the heavier p block, with core potentials from Cu on. The d block's outer cores and the heavier p block's d shells are correlated, and other cores are frozen. On 14 small reactions of ours, the local approximation was 0.014 eV (0.6% of their mean size) from canonical CCSD(T) on average, and at most 0.04 eV (3%), and bound every complex a little too weakly.", "charges_and_bond_orders": "Charges, Wiberg's bond orders (both in intrinsic atomic orbitals) and frontier levels are ωB97M-V's in SMD. Atoms are numbered by their lines in that point's own structure, and angles are in degrees.", "free_energies": "A free energy adds to each method's energy the zero-point and thermal terms of a rigid rotor and harmonic oscillator, with Grimme's free-rotor entropy for soft modes, at 1 mol/L. Each state is the lowest arrangement that was found for it, with no symmetry number or entropy of conformers, so values are for one bond. Changes of conformer and of hydrogen bonds, the moves of protons away from an intermediate's centre or within the reactants' and products' complexes, and a metal's uptake of water are all taken to be fast.", "barriers_and_rates": "The barrier is the largest rise in free energy along the path, from the separate reactants, their complex, or any intermediate that is reached before that rise's top. B3LYP-D4, with estimated thermal terms, judges which minima off the path are so reached. But where such a minimum seemed deep enough to raise the barrier, and its way in lay within about 30 kJ/mol of that top, ωB97M-V at 25 °C settles it for all methods. Every method's barrier is along the path that is lowest by ωB97M-V, which needn't be its own lowest. Rates are Eyring's, with no tunnelling or recrossing. The continuum is that of pure water at 25 °C at every temperature, which is a rough stand-in for a hot or concentrated bath, and its own entropy is counted in the energy. Bringing molecules together costs a gas's entropy here, so a barrier from the separate reactants probably grows too fast with temperature, by roughly 15 kJ/mol in 100 K, and these rates give no reliable activation energy."}, "known_errors": "These calculations missed their check against measurements, in every method. On 31 measured rates of molecules in water, ωB97M-V's barriers are 13 kJ/mol (17%) off on average, which is over a hundredfold in rate. It orders 49 of 53 clearly different pairs of molecules' rates rightly, but its differences are about as far off as the measured ones are large. Against 19 etch rates of Si, Ge and their compounds, each taken as one site's barrier, it's 27 kJ/mol (30%) off, and orders only 16 of 21 clear pairs rightly, so it doesn't predict selectivities. Its 22 activation energies are 30 kJ/mol (51%) too low on average. No molecule tested an oxidation, fluoride's attack on Si, or any bond of Si or Ge but Si–O, and nothing tested HfO₂, ZrO₂, a low-k film or any III–V compound but AlN. For metals, ωB97M-V's barriers are 15 kJ/mol (29%) too low on average for eight exchanges on dissolved Al and Ga. Against nine etch rates of metals' oxides they are 44 (54%) too low, and order only 8 of 14 clear pairs rightly. In our own tests, three new searches in place of the one, with an earlier and less thorough way of following them up, moved 102 barriers by 4 kJ/mol (6%) on average, 13 of them by over 10, and by at most 26. Converging and vibrating the structures again in a triple-zeta basis on every atom moved 21 smaller cases' barriers by 1.2 kJ/mol (1.4%) on average, and by at most 4. The forces leave out the grid's response. Adding it, on a finer grid, moved 34 structures' free energies by 0.3 kJ/mol on average (0.4% of a typical barrier), and by at most 3.", "separate_reactants": {"about": "The zero of every level is the cluster alone at 1 mol/L, and the etchant together with its waters at 1 mol/L, each in the continuum. Its metal has taken up no more water there, so the other levels include any that it then binds.", "cluster": {"centre": "Sn6", "centre's_charge": 2.06, "centre's_neighbours": [{"atoms": "Sn6–O5", "group": "O(Si), which leaves", "length_ang": 1.978, "bond_order": 0.63, "charge": -1.03, "hydrogen_bonds_accepted": 0}, {"atoms": "Sn6–O7", "group": "OH", "length_ang": 1.991, "bond_order": 0.67, "charge": -0.89, "hydrogen_bonds_accepted": 1, "angle_from_the_leaving_atom": 98}, {"atoms": "Sn6–O8", "group": "OH", "length_ang": 1.969, "bond_order": 0.74, "charge": -0.9, "hydrogen_bonds_accepted": 0, "angle_from_the_leaving_atom": 113}, {"atoms": "Sn6–O9", "group": "OH", "length_ang": 1.967, "bond_order": 0.74, "charge": -0.9, "hydrogen_bonds_accepted": 0, "angle_from_the_leaving_atom": 111}], "highest_filled_eV": -11.236, "lowest_empty_eV": -0.272}, "etchant_with_its_waters": {"molecules": "H₂O₂ + 3 H₂O", "highest_filled_eV": -10.452}}, "mechanism": "binding first: the metal takes a new group, beside its waters or in place of one, and the bond breaks afterwards", "lowest_path_found": [{"point": "the reactants' complex", "molecules": "SiSnH₁₀O₉ + H₂O₂ + H₂O", "free_energy_at_25_C_kJ_per_mol": {"ωB97M-V": -40.0, "PBE0-D3(BJ)": -33.5, "r²SCAN-D4": -53.3, "LC-ωPBE-D3(BJ)": -35.3, "ωB97M-V in C-PCM": -45.1}, "energy_without_thermal_terms_by_ωB97M-V_kJ_per_mol": -116.1, "centre": "Sn6", "centre's_charge": 1.97, "centre's_neighbours": [{"atoms": "Sn6–O5", "group": "O(Si), which leaves", "length_ang": 2.061, "bond_order": 0.49, "charge": -1.02, "hydrogen_bonds_accepted": 1}, {"atoms": "Sn6–O7", "group": "OH", "length_ang": 2.039, "bond_order": 0.57, "charge": -0.9, "hydrogen_bonds_accepted": 1, "angle_from_the_leaving_atom": 94}, {"atoms": "Sn6–O8", "group": "OH", "length_ang": 2.029, "bond_order": 0.58, "charge": -0.89, "hydrogen_bonds_accepted": 1, "angle_from_the_leaving_atom": 95}, {"atoms": "Sn6–O9", "group": "OH", "length_ang": 2.02, "bond_order": 0.62, "charge": -0.95, "hydrogen_bonds_accepted": 0, "angle_from_the_leaving_atom": 99}, {"atoms": "Sn6–O12", "group": "OH₂", "length_ang": 2.283, "bond_order": 0.28, "charge": -0.7, "hydrogen_bonds_accepted": 0, "angle_from_the_leaving_atom": 170}, {"atoms": "Sn6–O14", "group": "OH₂", "length_ang": 2.193, "bond_order": 0.34, "charge": -0.72, "hydrogen_bonds_accepted": 0, "angle_from_the_leaving_atom": 89}]}, {"point": "saddle 1", "what": "Between the two ends of its descents, Sn6–O10 forms.", "unstable_mode_per_cm": "83i", "that_mode_mostly_changes": ["Sn6–O10"], "free_energy_at_25_C_kJ_per_mol": {"ωB97M-V": -14.8, "PBE0-D3(BJ)": -10.5, "r²SCAN-D4": -24.1, "LC-ωPBE-D3(BJ)": -11.4, "ωB97M-V in C-PCM": -21.0}, "energy_without_thermal_terms_by_ωB97M-V_kJ_per_mol": -86.8, "centre": "Sn6", "centre's_charge": 1.98, "centre's_neighbours": [{"atoms": "Sn6–O5", "group": "O(Si), which leaves", "length_ang": 2.027, "bond_order": 0.54, "charge": -1.04, "hydrogen_bonds_accepted": 0}, {"atoms": "Sn6–O7", "group": "OH₂", "length_ang": 2.204, "bond_order": 0.34, "charge": -0.72, "hydrogen_bonds_accepted": 0, "angle_from_the_leaving_atom": 174}, {"atoms": "Sn6–O8", "group": "OH", "length_ang": 1.992, "bond_order": 0.67, "charge": -0.93, "hydrogen_bonds_accepted": 0, "angle_from_the_leaving_atom": 100}, {"atoms": "Sn6–O9", "group": "OH", "length_ang": 1.989, "bond_order": 0.68, "charge": -0.92, "hydrogen_bonds_accepted": 0, "angle_from_the_leaving_atom": 95}, {"atoms": "Sn6–O10", "group": "OH(O)", "length_ang": 3.177, "bond_order": 0.05, "charge": -0.42, "hydrogen_bonds_accepted": 1, "angle_from_the_leaving_atom": 89}, {"atoms": "Sn6–O13", "group": "OH", "length_ang": 2.025, "bond_order": 0.58, "charge": -0.86, "hydrogen_bonds_accepted": 2, "angle_from_the_leaving_atom": 90}]}, {"point": "intermediate 1", "what": "an intermediate with the bond whole, and a new group other than water on the metal", "molecules": "SiSnH₁₀O₁₀ + 2 H₂O", "free_energy_at_25_C_kJ_per_mol": {"ωB97M-V": -28.2, "PBE0-D3(BJ)": -21.3, "r²SCAN-D4": -41.1, "LC-ωPBE-D3(BJ)": -23.2, "ωB97M-V in C-PCM": -37.8}, "energy_without_thermal_terms_by_ωB97M-V_kJ_per_mol": -102.2, "centre": "Sn6", "centre's_charge": 1.95, "centre's_neighbours": [{"atoms": "Sn6–O5", "group": "O(Si), which leaves", "length_ang": 2.023, "bond_order": 0.54, "charge": -1.05, "hydrogen_bonds_accepted": 0}, {"atoms": "Sn6–O7", "group": "OH₂", "length_ang": 2.197, "bond_order": 0.33, "charge": -0.71, "hydrogen_bonds_accepted": 0, "angle_from_the_leaving_atom": 82}, {"atoms": "Sn6–O8", "group": "OH", "length_ang": 2.019, "bond_order": 0.62, "charge": -0.95, "hydrogen_bonds_accepted": 0, "angle_from_the_leaving_atom": 168}, {"atoms": "Sn6–O9", "group": "OH", "length_ang": 2.011, "bond_order": 0.63, "charge": -0.96, "hydrogen_bonds_accepted": 0, "angle_from_the_leaving_atom": 92}, {"atoms": "Sn6–O10", "group": "OH(O)", "length_ang": 2.332, "bond_order": 0.26, "charge": -0.4, "hydrogen_bonds_accepted": 0, "angle_from_the_leaving_atom": 87}, {"atoms": "Sn6–O13", "group": "OH", "length_ang": 2.07, "bond_order": 0.51, "charge": -0.88, "hydrogen_bonds_accepted": 2, "angle_from_the_leaving_atom": 90}]}, {"point": "saddle 2", "what": "Between the two ends of its descents, H21 moves from O10 to O14 and H28 moves from O14 to O5.", "unstable_mode_per_cm": "448i", "that_mode_mostly_changes": ["O5–H28", "O14–H28"], "free_energy_at_25_C_kJ_per_mol": {"ωB97M-V": 1.1, "PBE0-D3(BJ)": 0.4, "r²SCAN-D4": -26.0, "LC-ωPBE-D3(BJ)": 3.9, "ωB97M-V in C-PCM": -5.1}, "energy_without_thermal_terms_by_ωB97M-V_kJ_per_mol": -72.0, "centre": "Sn6", "centre's_charge": 1.93, "centre's_neighbours": [{"atoms": "Sn6–O5", "group": "O(Si), which leaves", "length_ang": 2.154, "bond_order": 0.39, "charge": -0.97, "hydrogen_bonds_accepted": 1}, {"atoms": "Sn6–O7", "group": "OH₂", "length_ang": 2.206, "bond_order": 0.34, "charge": -0.72, "hydrogen_bonds_accepted": 0, "angle_from_the_leaving_atom": 173}, {"atoms": "Sn6–O8", "group": "OH", "length_ang": 2.036, "bond_order": 0.58, "charge": -0.91, "hydrogen_bonds_accepted": 1, "angle_from_the_leaving_atom": 90}, {"atoms": "Sn6–O9", "group": "OH", "length_ang": 2.013, "bond_order": 0.63, "charge": -0.94, "hydrogen_bonds_accepted": 0, "angle_from_the_leaving_atom": 94}, {"atoms": "Sn6–O10", "group": "O(O)", "length_ang": 2.153, "bond_order": 0.44, "charge": -0.54, "hydrogen_bonds_accepted": 1, "angle_from_the_leaving_atom": 88}, {"atoms": "Sn6–O13", "group": "OH", "length_ang": 2.07, "bond_order": 0.51, "charge": -0.88, "hydrogen_bonds_accepted": 2, "angle_from_the_leaving_atom": 86}], "other_changing_bonds": [{"atoms": "O5–H28", "length_ang": 1.283, "bond_order": 0.35}, {"atoms": "O10–H21", "length_ang": 1.567, "bond_order": 0.17}, {"atoms": "O14–H21", "length_ang": 1.027, "bond_order": 0.66}, {"atoms": "O14–H28", "length_ang": 1.148, "bond_order": 0.48}]}, {"point": "intermediate 2", "what": "an intermediate with the bond whole, and a new group other than water on the metal", "molecules": "SiSnH₁₀O₁₀ + 2 H₂O", "free_energy_at_25_C_kJ_per_mol": {"ωB97M-V": -11.4, "PBE0-D3(BJ)": -6.3, "r²SCAN-D4": -29.1, "LC-ωPBE-D3(BJ)": -4.4, "ωB97M-V in C-PCM": -25.0}, "energy_without_thermal_terms_by_ωB97M-V_kJ_per_mol": -87.6, "centre": "Sn6", "centre's_charge": 1.94, "centre's_neighbours": [{"atoms": "Sn6–O5", "group": "OH(Si), which leaves", "length_ang": 2.328, "bond_order": 0.25, "charge": -0.87, "hydrogen_bonds_accepted": 0}, {"atoms": "Sn6–O7", "group": "OH₂", "length_ang": 2.197, "bond_order": 0.35, "charge": -0.73, "hydrogen_bonds_accepted": 0, "angle_from_the_leaving_atom": 81}, {"atoms": "Sn6–O8", "group": "OH", "length_ang": 2.049, "bond_order": 0.55, "charge": -0.9, "hydrogen_bonds_accepted": 1, "angle_from_the_leaving_atom": 85}, {"atoms": "Sn6–O9", "group": "OH", "length_ang": 2.02, "bond_order": 0.62, "charge": -0.96, "hydrogen_bonds_accepted": 0, "angle_from_the_leaving_atom": 173}, {"atoms": "Sn6–O11", "group": "O(O)", "length_ang": 2.083, "bond_order": 0.53, "charge": -0.58, "hydrogen_bonds_accepted": 0, "angle_from_the_leaving_atom": 83}, {"atoms": "Sn6–O13", "group": "OH", "length_ang": 2.029, "bond_order": 0.58, "charge": -0.9, "hydrogen_bonds_accepted": 1, "angle_from_the_leaving_atom": 84}]}, {"point": "saddle 3", "what": "Between the two ends of its descents, Sn6–O5 breaks.", "unstable_mode_per_cm": "51i", "that_mode_mostly_changes": ["O5–Sn6"], "free_energy_at_25_C_kJ_per_mol": {"ωB97M-V": 12.6, "PBE0-D3(BJ)": 13.9, "r²SCAN-D4": -6.3, "LC-ωPBE-D3(BJ)": 19.2, "ωB97M-V in C-PCM": 5.8}, "energy_without_thermal_terms_by_ωB97M-V_kJ_per_mol": -66.8, "centre": "Sn6", "centre's_charge": 1.96, "centre's_neighbours": [{"atoms": "Sn6–O5", "group": "OH(Si), which leaves", "length_ang": 3.07, "bond_order": 0.06, "charge": -0.9, "hydrogen_bonds_accepted": 1}, {"atoms": "Sn6–O7", "group": "OH", "length_ang": 2.018, "bond_order": 0.61, "charge": -0.89, "hydrogen_bonds_accepted": 1, "angle_from_the_leaving_atom": 81}, {"atoms": "Sn6–O8", "group": "OH", "length_ang": 2.034, "bond_order": 0.58, "charge": -0.9, "hydrogen_bonds_accepted": 1, "angle_from_the_leaving_atom": 81}, {"atoms": "Sn6–O9", "group": "OH", "length_ang": 1.994, "bond_order": 0.68, "charge": -0.93, "hydrogen_bonds_accepted": 0, "angle_from_the_leaving_atom": 167}, {"atoms": "Sn6–O11", "group": "O(O)", "length_ang": 2.063, "bond_order": 0.56, "charge": -0.53, "hydrogen_bonds_accepted": 1, "angle_from_the_leaving_atom": 72}, {"atoms": "Sn6–O13", "group": "OH₂", "length_ang": 2.194, "bond_order": 0.36, "charge": -0.71, "hydrogen_bonds_accepted": 0, "angle_from_the_leaving_atom": 75}]}, {"point": "the products' complex", "molecules": "SnH₈O₇ + SiH₄O₄ + H₂O", "free_energy_at_25_C_kJ_per_mol": {"ωB97M-V": -19.6, "PBE0-D3(BJ)": -14.0, "r²SCAN-D4": -35.4, "LC-ωPBE-D3(BJ)": -12.6, "ωB97M-V in C-PCM": -24.2}, "energy_without_thermal_terms_by_ωB97M-V_kJ_per_mol": -95.3, "centre": "Sn6", "centre's_charge": 1.95, "centre's_neighbours": [{"atoms": "Sn6–O5", "group": "OH(Si), which leaves", "length_ang": 4.015, "bond_order": 0, "charge": -0.96, "hydrogen_bonds_accepted": 0}, {"atoms": "Sn6–O7", "group": "OH₂", "length_ang": 2.255, "bond_order": 0.3, "charge": -0.71, "hydrogen_bonds_accepted": 0}, {"atoms": "Sn6–O8", "group": "OH", "length_ang": 2.038, "bond_order": 0.57, "charge": -0.9, "hydrogen_bonds_accepted": 1}, {"atoms": "Sn6–O9", "group": "OH", "length_ang": 2.029, "bond_order": 0.58, "charge": -0.9, "hydrogen_bonds_accepted": 1}, {"atoms": "Sn6–O10", "group": "O(O)", "length_ang": 2.082, "bond_order": 0.54, "charge": -0.58, "hydrogen_bonds_accepted": 0}, {"atoms": "Sn6–O13", "group": "OH", "length_ang": 2.027, "bond_order": 0.57, "charge": -0.9, "hydrogen_bonds_accepted": 1}, {"atoms": "Sn6–O14", "group": "OH₂", "length_ang": 2.228, "bond_order": 0.32, "charge": -0.71, "hydrogen_bonds_accepted": 0}]}], "barrier": {"at_25_C_kJ_per_mol": {"ωB97M-V": 52.6, "PBE0-D3(BJ)": 47.5, "r²SCAN-D4": 46.9, "LC-ωPBE-D3(BJ)": 54.4, "ωB97M-V in C-PCM": 50.9}, "range_over_the_methods_kJ_per_mol": 7.5, "that_range_as_percent_of_ωB97M-V's_barrier": 14, "by_ωB97M-V_it_runs": "from the reactants' complex to saddle 3", "its_parts_by_ωB97M-V_kJ_per_mol": {"energy_in_a_vacuum": 43.4, "the_continuum": 6.0, "zero_point_energy": -0.4, "thermal_enthalpy": -3.1, "minus_T_times_entropy": 6.7}, "the_same_rise_by_the_structures'_B3LYP-D4_kJ_per_mol": 43.2}, "rates": [{"celsius": 25, "barrier_by_ωB97M-V_kJ_per_mol": 52.6, "log10_of_the_rate_per_second_with_1_mol_per_L_of_etchant": {"ωB97M-V": 3.6, "PBE0-D3(BJ)": 4.5, "r²SCAN-D4": 4.6, "LC-ωPBE-D3(BJ)": 3.3, "ωB97M-V in C-PCM": 3.9}}, {"celsius": 80, "barrier_by_ωB97M-V_kJ_per_mol": 53.8, "log10_of_the_rate_per_second_with_1_mol_per_L_of_etchant": {"ωB97M-V": 4.9, "PBE0-D3(BJ)": 5.7, "r²SCAN-D4": 5.8, "LC-ωPBE-D3(BJ)": 4.6, "ωB97M-V in C-PCM": 5.2}}], "other_minima": [{"point": "intermediate 3", "what": "an intermediate with the bond whole, and a new group other than water on the metal", "molecules": "SiSnH₁₀O₁₀ + 2 H₂O", "free_energy_at_25_C_kJ_per_mol": {"ωB97M-V": -31.4, "PBE0-D3(BJ)": -23.0, "r²SCAN-D4": -45.6, "LC-ωPBE-D3(BJ)": -22.5, "ωB97M-V in C-PCM": -41.0}, "energy_without_thermal_terms_by_ωB97M-V_kJ_per_mol": -113.5, "centre": "Sn6", "centre's_charge": 1.94, "centre's_neighbours": [{"atoms": "Sn6–O5", "group": "O(Si), which leaves", "length_ang": 2.045, "bond_order": 0.52, "charge": -1.06, "hydrogen_bonds_accepted": 0}, {"atoms": "Sn6–O7", "group": "OH₂", "length_ang": 2.23, "bond_order": 0.33, "charge": -0.71, "hydrogen_bonds_accepted": 0, "angle_from_the_leaving_atom": 87}, {"atoms": "Sn6–O8", "group": "OH", "length_ang": 2.038, "bond_order": 0.57, "charge": -0.92, "hydrogen_bonds_accepted": 1, "angle_from_the_leaving_atom": 96}, {"atoms": "Sn6–O9", "group": "OH₂", "length_ang": 2.232, "bond_order": 0.32, "charge": -0.71, "hydrogen_bonds_accepted": 0, "angle_from_the_leaving_atom": 173}, {"atoms": "Sn6–O11", "group": "O(O)", "length_ang": 2.083, "bond_order": 0.53, "charge": -0.58, "hydrogen_bonds_accepted": 0, "angle_from_the_leaving_atom": 93}, {"atoms": "Sn6–O13", "group": "OH", "length_ang": 2.019, "bond_order": 0.6, "charge": -0.9, "hydrogen_bonds_accepted": 1, "angle_from_the_leaving_atom": 96}]}], "ways_into_side_wells": [{"from": "intermediate 1", "to": "intermediate 3", "point": "saddle 4", "what": "Between the two ends of its descents, H20 moves from O14 to O9 and H28 moves from O11 to O14.", "unstable_mode_per_cm": "546i", "that_mode_mostly_changes": ["O14–H28", "O11–H28"], "free_energy_at_25_C_kJ_per_mol": {"ωB97M-V": -8.9, "PBE0-D3(BJ)": -5.7, "r²SCAN-D4": -31.5, "LC-ωPBE-D3(BJ)": -4.1, "ωB97M-V in C-PCM": -20.6}, "energy_without_thermal_terms_by_ωB97M-V_kJ_per_mol": -83.2, "centre": "Sn6", "centre's_charge": 1.94, "centre's_neighbours": [{"atoms": "Sn6–O5", "group": "O(Si), which leaves", "length_ang": 2.047, "bond_order": 0.52, "charge": -1.05, "hydrogen_bonds_accepted": 0}, {"atoms": "Sn6–O7", "group": "OH", "length_ang": 2.012, "bond_order": 0.64, "charge": -0.95, "hydrogen_bonds_accepted": 0, "angle_from_the_leaving_atom": 95}, {"atoms": "Sn6–O8", "group": "OH₂", "length_ang": 2.25, "bond_order": 0.3, "charge": -0.7, "hydrogen_bonds_accepted": 0, "angle_from_the_leaving_atom": 82}, {"atoms": "Sn6–O9", "group": "OH", "length_ang": 2.051, "bond_order": 0.56, "charge": -0.91, "hydrogen_bonds_accepted": 1, "angle_from_the_leaving_atom": 165}, {"atoms": "Sn6–O11", "group": "O(O)", "length_ang": 2.215, "bond_order": 0.35, "charge": -0.46, "hydrogen_bonds_accepted": 1, "angle_from_the_leaving_atom": 85}, {"atoms": "Sn6–O12", "group": "OH", "length_ang": 2.065, "bond_order": 0.52, "charge": -0.87, "hydrogen_bonds_accepted": 2, "angle_from_the_leaving_atom": 93}], "other_changing_bonds": [{"atoms": "O11–H28", "length_ang": 1.216, "bond_order": 0.41}, {"atoms": "O14–H28", "length_ang": 1.204, "bond_order": 0.42}]}], "net_reaction": {"about": "That bond's reaction with the neutral reagent, between separate molecules in the continuum with no explicit water, each at 1 mol/L but for water, which is pure. Against eight measured equilibria, ωB97M-V's net reactions are 28 kJ/mol (109%) too favourable for the four in which HF replaces a borate's OH, and 6 (47%) off on average for the rest.", "smiles": "OO + O[Si](O)(O)[O][Sn]([OH])([OH])[OH] >> O[O][Sn]([OH])([OH])[OH] + O[Si](O)(O)O", "free_energy_at_25_C_kJ_per_mol": {"ωB97M-V": 14.5, "PBE0-D3(BJ)": 14.6, "r²SCAN-D4": 9.0, "LC-ωPBE-D3(BJ)": 18.1, "CCSD(T)": 15.1, "ωB97M-V in C-PCM": 15.3}, "energy_without_thermal_terms_by_ωB97M-V_kJ_per_mol": 28.6}, "other_saddles_or_held_points": {"about": "These are the structures' own B3LYP-D4 energies, with no thermal terms, above the reactants' complex. None is on the paths above.", "list": [{"between": ["intermediate 1", "an intermediate with the bond whole, and a new group other than water on the metal"], "is_a_saddle": true, "energy_kJ_per_mol": 40.7, "changing_bonds_ang": ["O–H 1.20", "O–H 1.22"]}, {"between": ["the products' complex", "an intermediate with the bond whole, and a new group other than water on the metal"], "is_a_saddle": true, "energy_kJ_per_mol": 50.0, "changing_bonds_ang": ["O–Sn 3.09"]}]}, "starts_in_the_search": 11041, "series": ["M(OH)₃–OSi(OH)₃, in which what changes is the element M", "Sn(OH)₃–OSi(OH)₃ with each etchant"], "structures_ang": {"the separate cluster": ["O 0.504 0.751 -1.901", "Si 0.842 1.477 -0.471", "O 2.439 1.799 -0.317", "O 0.208 2.984 -0.417", "O 0.300 0.541 0.753", "Sn -0.671 -1.180 0.846", "O -0.505 -1.707 -1.067", "O -2.489 -0.993 1.578", "O 0.161 -2.402 2.144", "H 0.115 -0.151 -1.858", "H 3.061 1.056 -0.338", "H -0.752 3.082 -0.500", "H -1.252 -2.238 -1.394", "H -3.032 -0.382 1.050", "H 1.071 -2.635 1.892"], "the reactants' complex": ["O 0.162 1.768 2.400", "Si 0.388 2.125 0.805", "O -0.933 2.807 0.124", "O 1.631 3.197 0.793", "O 0.740 0.719 0.085", "Sn -0.319 -0.510 -1.185", "O -1.821 0.841 -1.463", "O 0.722 -2.192 -0.738", "O 0.728 -0.180 -2.881", "O 2.765 -0.711 1.144", "O 2.020 -1.892 1.516", "O -1.725 -1.948 -2.266", "O -0.258 -0.954 2.759", "O -1.534 -1.147 0.525", "H 0.048 2.479 3.047", "H -1.409 2.197 -0.503", "H 1.823 3.668 -0.032", "H -1.895 1.097 -2.396", "H 1.338 -2.409 -1.456", "H 0.392 0.599 -3.353", "H 2.053 -0.114 0.779", "H 1.553 -2.128 0.652", "H -1.280 -2.723 -2.653", "H -2.238 -1.544 -2.989", "H -0.112 0.018 2.799", "H 0.606 -1.317 2.449", "H -2.375 -0.667 0.599", "H -1.068 -1.079 1.438"], "saddle 1": ["O 2.520 1.324 -1.045", "Si 1.332 0.965 -2.114", "O 2.126 0.761 -3.537", "O 0.243 2.203 -2.270", "O 0.464 -0.308 -1.655", "Sn 0.287 -1.440 0.017", "O -0.061 -2.510 1.913", "O 1.308 -3.059 -0.533", "O -1.681 -1.671 -0.159", "O -1.265 0.966 1.394", "O -0.162 1.834 1.715", "O -2.116 2.003 -0.883", "O 1.489 -0.156 1.022", "O -1.574 -0.959 3.327", "H 0.598 1.227 1.508", "H 1.602 0.723 -4.351", "H 0.551 3.075 -2.559", "H 0.743 -2.737 2.410", "H 1.732 -2.918 -1.395", "H -2.021 -1.045 -0.819", "H -2.487 -1.277 3.406", "H 2.379 0.907 -0.164", "H -1.305 2.101 -1.437", "H -2.681 1.382 -1.368", "H -0.658 -1.969 2.538", "H 1.861 -0.545 1.831", "H -1.608 -0.216 2.682", "H -1.616 1.342 0.529"], "intermediate 1": ["O 2.777 1.313 0.465", "Si 1.804 1.104 -0.838", "O 2.744 1.008 -2.182", "O 0.834 2.416 -1.099", "O 0.823 -0.156 -0.647", "Sn 0.238 -1.306 0.912", "O -1.312 -1.930 -0.516", "O -0.735 -2.413 2.293", "O 1.545 -2.758 0.431", "O -1.370 0.322 1.356", "O -0.970 1.224 2.409", "O -1.804 1.863 -0.616", "O 1.293 -0.089 2.212", "O -2.066 -0.243 -2.420", "H -0.019 0.937 2.534", "H 3.477 0.373 -2.180", "H 1.230 3.290 -1.231", "H -1.595 -1.294 -1.240", "H -1.400 -1.882 2.759", "H 1.426 -3.533 1.002", "H -1.549 0.957 0.551", "H 2.409 0.875 1.275", "H -1.991 1.214 -1.332", "H -0.900 2.198 -0.825", "H -2.119 -2.286 -0.108", "H 1.571 -0.551 3.019", "H -2.915 -0.460 -2.836", "H -1.427 -0.194 -3.150"], "saddle 2": ["O 2.033 1.607 -1.666", "Si 0.699 1.180 -2.516", "O 0.928 -0.124 -3.480", "O 0.347 2.483 -3.434", "O -0.491 0.801 -1.442", "Sn -0.308 -0.842 -0.063", "O 0.119 -2.420 1.419", "O 0.466 -1.991 -1.556", "O -2.171 -1.514 -0.422", "O -1.150 0.421 1.464", "O -0.147 0.953 2.371", "O -0.033 -1.385 3.792", "O 1.476 0.036 0.513", "O -1.816 2.309 -0.108", "H 0.689 0.826 1.841", "H 0.815 -0.965 -2.963", "H -0.268 2.381 -4.175", "H 0.071 -2.099 2.385", "H 1.291 -2.421 -1.280", "H -2.803 -1.175 0.231", "H -1.662 1.688 0.695", "H 2.065 1.128 -0.801", "H -0.032 -0.452 3.467", "H 0.773 -1.476 4.324", "H -0.469 -3.192 1.346", "H 2.128 -0.609 0.830", "H -1.361 3.148 0.082", "H -1.187 1.705 -0.854"], "intermediate 2": ["O -1.451 -0.171 2.619", "Si -0.453 -1.272 1.916", "O -1.212 -2.570 1.322", "O 0.692 -1.798 2.947", "O 0.214 -0.418 0.662", "Sn -0.777 -0.115 -1.422", "O -0.312 1.984 -0.969", "O -1.309 -2.088 -1.265", "O -1.552 0.363 -3.225", "O -2.405 1.410 0.565", "O -2.478 0.231 -0.270", "O 2.692 -0.151 -0.019", "O 1.106 -0.413 -2.116", "O 2.048 2.515 0.040", "H -2.114 -0.461 3.265", "H -1.323 -2.535 0.322", "H 1.064 -1.189 3.603", "H 0.605 2.185 -0.588", "H -0.730 -2.653 -1.801", "H -2.495 0.579 -3.147", "H -2.121 1.020 1.427", "H 2.586 3.059 -0.556", "H 1.220 -0.362 0.576", "H -0.971 2.210 -0.271", "H 1.271 0.128 -2.905", "H 2.328 -0.319 -0.932", "H 3.383 -0.809 0.151", "H 2.495 1.639 0.072"], "saddle 3": ["O -2.133 -0.564 2.079", "Si -0.687 -1.300 1.908", "O -0.698 -2.586 0.898", "O -0.311 -1.785 3.421", "O 0.398 -0.264 1.233", "Sn -0.777 0.632 -1.458", "O -0.656 2.431 -0.553", "O -2.509 0.200 -0.482", "O -1.215 0.963 -3.375", "O 0.662 -1.845 -2.344", "O -0.449 -1.403 -1.546", "O 2.413 -1.045 -0.363", "O 1.384 0.943 -1.669", "O 0.581 2.282 1.840", "H -2.440 -0.190 1.212", "H -0.597 -2.332 -0.053", "H 0.495 -2.304 3.559", "H -1.550 2.748 -0.339", "H -2.959 -0.564 -0.881", "H -1.260 1.914 -3.567", "H 1.410 -1.802 -1.704", "H 0.174 2.474 0.955", "H 1.811 -0.861 0.401", "H 1.479 2.643 1.797", "H 1.656 1.819 -1.345", "H 1.950 0.257 -1.187", "H 3.313 -1.131 -0.017", "H 0.516 0.671 1.578"], "the products' complex": ["O 1.577 2.988 -1.636", "Si 1.050 2.139 -2.930", "O 1.779 0.676 -3.029", "O 1.488 3.045 -4.221", "O -0.580 1.972 -2.918", "Sn -0.013 -0.109 0.469", "O -1.182 0.543 2.284", "O 1.145 1.565 0.577", "O 0.993 -0.957 -1.076", "O 1.080 -1.211 1.857", "O 0.486 -1.262 3.176", "O -1.001 -3.471 2.567", "O -1.426 0.793 -0.671", "O -1.426 -1.831 0.505", "H -0.027 -2.108 3.133", "H 1.505 0.007 -2.340", "H 1.256 2.731 -5.107", "H -0.732 0.019 2.997", "H 1.949 1.405 1.096", "H 0.570 -1.775 -1.381", "H -2.366 -1.589 0.452", "H 1.462 2.515 -0.763", "H -1.759 -3.746 3.107", "H -0.521 -4.289 2.354", "H -1.052 1.483 2.500", "H -1.967 1.411 -0.155", "H -1.326 -2.480 1.259", "H -0.961 1.534 -2.106"], "intermediate 3": ["O -1.623 0.205 3.305", "Si -0.572 -1.034 2.965", "O -1.363 -2.410 2.559", "O 0.280 -1.426 4.310", "O 0.337 -0.494 1.748", "Sn -0.204 -0.483 -0.224", "O 0.455 1.647 -0.268", "O -1.149 -2.289 -0.190", "O -0.684 -0.233 -2.389", "O -1.964 1.573 0.931", "O -2.073 0.346 0.169", "O 0.722 1.951 -2.914", "O 1.607 -1.004 -0.948", "O 2.893 0.409 -2.866", "H -2.348 0.059 3.931", "H -1.395 -2.561 1.581", "H 0.650 -0.709 4.847", "H 3.686 0.802 -2.472", "H -0.616 -2.980 -0.614", "H -1.639 -0.172 -2.564", "H -1.921 1.236 1.861", "H 0.547 1.995 -1.197", "H -0.272 0.597 -2.770", "H -0.286 2.130 0.161", "H 2.475 -0.123 -2.136", "H 2.207 -1.210 -0.213", "H 0.637 2.659 -3.569", "H 1.614 1.522 -3.035"], "saddle 4": ["O -4.051 0.341 -1.225", "Si -2.441 0.058 -1.085", "O -1.724 0.253 -2.573", "O -2.334 -1.489 -0.558", "O -1.680 1.078 -0.100", "Sn 0.056 0.791 0.946", "O -0.575 1.762 2.592", "O 0.654 2.684 -0.115", "O 2.007 0.760 1.577", "O 0.858 0.837 -2.059", "O 0.822 -0.073 -0.945", "O -0.374 -1.190 1.335", "O 1.579 -2.983 0.747", "O 2.937 -0.938 -0.222", "H -4.341 1.122 -1.720", "H -2.000 -0.311 -3.312", "H -0.713 -1.308 2.237", "H 0.826 2.397 -1.044", "H 1.491 3.054 0.216", "H 2.883 -0.333 0.576", "H -0.041 0.669 -2.453", "H 2.597 -1.815 0.135", "H 1.897 -3.391 1.567", "H -1.522 1.962 2.526", "H 2.058 0.543 2.522", "H 0.842 -2.373 1.022", "H -1.650 -1.595 0.152", "H 1.939 -0.510 -0.741"]}, "run_times": ["search by a learned potential (OrbMol-v2) plus a model of solvation (28 atoms): 696 s on 32 vCPUs (Intel Xeon).", "convergence of saddles, with the descents to their ends, by B3LYP-D4 in C-PCM water, in PySCF, 7 runs (28 atoms): 488 to 942 s each on 16 vCPUs (AMD EPYC, Intel Xeon).", "relaxation of the lowest candidates by B3LYP-D4 in C-PCM water, in PySCF, 6 runs (28 atoms): 500 to 863 s each on 16 vCPUs (AMD EPYC, Intel Xeon).", "search by a learned potential (OrbMol-v2) plus a model of solvation, 5 runs (13 to 28 atoms): 121 to 1,671 s each on 16 vCPUs (AMD EPYC, Intel Xeon).", "vibrations by B3LYP-D4 in C-PCM water, in PySCF, 11 runs (28 atoms): 726 to 1,269 s each on 32 vCPUs (AMD EPYC, Intel Xeon).", "def2-TZVPD single points in PySCF, in four functionals in SMD water, and in ωB97M-V also in C-PCM and a vacuum, 13 runs (28 atoms): 556 to 1,130 s each on 8 vCPUs (AMD EPYC, Intel Xeon).", "relaxation of the lowest candidates by B3LYP-D4 in C-PCM water, in PySCF (15 atoms): 231 s on 8 vCPUs (AMD EPYC).", "vibrations by B3LYP-D4 in C-PCM water, in PySCF (15 atoms): 227 s on 16 vCPUs (AMD EPYC).", "relaxation of the lowest candidates by B3LYP-D4 in C-PCM water, in PySCF, 4 runs (4 to 13 atoms): 19 to 162 s each on 4 vCPUs (AMD EPYC).", "vibrations by B3LYP-D4 in C-PCM water, in PySCF, 4 runs (4 to 13 atoms): 13 to 184 s each on 4 vCPUs (AMD EPYC, Intel Xeon).", "search by a learned potential (OrbMol-v2) plus a model of solvation, 3 runs (4 to 10 atoms): 60 to 230 s each on 4 vCPUs (AMD EPYC).", "def2-TZVPD single points in PySCF, in four functionals in SMD water, and in ωB97M-V also in C-PCM and a vacuum, 5 runs (4 to 15 atoms): 22 to 347 s each on 4 vCPUs (AMD EPYC, Intel Xeon)."]}